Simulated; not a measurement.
{"formula": "CaZnOS", "space_group": "P6_3mc", "property": "point defect", "of": {"defect": "N on O's site"}, "method": {"name": "r²SCAN supercell at one k-point, searched from several starting structures in PBEsol, corrected for its size, and set against HSE06's band edges", "program": "VASP 6.6.1, with our DFT code for the band edges and the permittivity, and pydefect 0.10.1 for the correction", "known_error": "Twenty-four acceptors' levels were 0.26 eV from measured ones on average, and mostly too deep; formation energies were 0.5 eV off for Schottky and Frenkel pairs, nearly all in halides, and a like calculation of neutral oxygen vacancies was 0.8 eV off."}, "notes": ["Charges from +1 to −1 were calculated, in a supercell of 56 atoms whose images lie 9.9 Å apart. There, at one mean-value k-point, away from Γ, VASP relaxed eleven defect structures with PBEsol, and then, with r²SCAN, the best at each charge that the defect held. A relaxation stops, often at its first step in the second functional, once it is predicted to gain under 4 meV more in the first or 8 meV in the second, and that gain is counted. One that runs out of steps may have up to 50 meV left. The size correction (after Kumagai and Oba) uses a static permittivity of 10.3.", "N₂ and O₂ are taken as no richer than at 1000 K and 1 bar, and all else is at 0 K.", "The remaining notes are on the crystal's structure and ground state.", "The gap in r²SCAN is typically 20 to 30% too narrow, by our tests."], "caution": "Some of these results are doubtful; see the notes after them.", "structure": {"cell": {"a": 3.75, "c": 11.333}, "sites": [["Ca", "2b", "1/3", "2/3", 0], ["Zn", "2a", 0, 0, 0.229], ["O", "2a", 0, 0, 0.0616], ["S", "2b", "1/3", "2/3", 0.3107]], "relaxed_in": "r²SCAN", "starting_structure": "a calculated one from the Materials Project"}, "values": {"host_band_gap_eV": 4.04, "stable_charges": [1, 0, -1], "transition_levels": [{"charges": "+1/0", "above_valence_band_eV": 0.48, "below_conduction_band_eV": 3.56}, {"charges": "0/-1", "above_valence_band_eV": 1.85, "below_conduction_band_eV": 2.19}], "formation_energy_with_fermi_level_at_valence_band_top_eV": {"+1": 2.41, "0": 2.89, "-1": 4.74}, "formation_energy_with_fermi_level_in_mid_gap_eV": 2.72, "growth_for_these_energies": {"favours_the_defect": "most", "chemical_potentials_from_elements_at_0_K_eV": {"N": -1.03, "O": -3.48}, "in_equilibrium_with": ["the phases into which the crystal would decompose, in its place", "N₂ gas at 1000 K and 1 bar", "elemental Zn", "solid CaO from the Materials Project", "solid ZnS from the Materials Project", "solid CaS from the Materials Project"]}, "unpaired_electrons": {"+1": 2, "0": 1, "-1": 0}, "capture_of_a_carrier": {"charge_before": 0, "captures": "electron", "zero_phonon_line_eV": 2.19, "relaxation_energy_eV": 0.64, "mean_phonon_energy_meV": 39, "huang_rhys_factor": 16.3, "classical_barrier_to_nonradiative_capture_eV": 0.93, "emission_peak_if_radiative_eV": 1.54, "emission_width_at_300_K_eV": 0.47}}, "ground_state": {"method": "r²SCAN", "program": "our DFT code", "energy_above_hull_meV_per_atom": 5, "magnetic_order": "none"}, "notes_on_the_results": {"notes": ["Aligned by the mean electrostatic potential, HSE06's valence-band top lies 0.49 eV below r²SCAN's, and its conduction-band bottom 0.15 eV above r²SCAN's, whose gap is 3.40 eV with the supercell's settings. Unless it is said below, a deep level stays put while those edges move, so its depth changes by that edge's shift.", "At a charge of −1, it has 1 Zn at 1.85 Å and 3 Ca at 2.25 Å, where O had 1 Zn at 1.90 Å and 3 Ca at 2.28 Å. At a charge of 0, with one unpaired electron and 83% of the atoms' spin on one N, it has 1 Zn at 1.90 Å and 3 Ca at 2.34 to 2.37 Å, where O had 1 Zn at 1.90 Å and 3 Ca at 2.28 Å. At a charge of +1, with two unpaired electrons and 78% of the atoms' spin on one N, it has 1 Zn at 1.92 Å and 3 Ca at 2.49 to 2.55 Å, where O had 1 Zn at 1.90 Å and 3 Ca at 2.28 Å.", "These energies put the crystal 5 meV per atom above its competing phases of other formulas, which is within the functional's error, so it is taken as level with them, which narrows the chemical potentials' range or fixes them.", "At a charge of 0 the defect can capture an electron from the conduction-band bottom, which frees 2.19 eV. The atoms then move, by 1.9 amu^½ Å in mass-weighted distance, and give 0.64 eV to phonons, so the emission peaks at 1.54 eV. Of that relaxation, 0.22 eV is the correction for the cell's size, mostly for the ions' polarisation beyond it. The motion and its forces are only those within the cell. By the forces that set off that motion, the phonons' mean energy is 39 meV, and so the Huang–Rhys factor is 16. That makes the band 0.37 eV wide at half its height in the cold, and 0.47 eV at 300 K. The two states' parabolas cross 0.93 eV up, which is the classical barrier to capture without light. Any error in HSE06's gap passes into these energies. Stiff modes rule the phonons' mean energy, so the Huang–Rhys factor is a lower bound. In our tests in GaN, this method's emission peaks were 0.15 to 0.9 eV too low.", "The level (+1/0) lies inside r²SCAN's own valence band, and would leave the gap if it moved with that edge to HSE06's. Each charge's spin was chosen at a k-point that splits degenerate levels, and in PBEsol unless another came close there, so a higher one may be the true one. Only the nearest neighbours are listed, so longer bonds may be left out. HSE06 often makes so wide a gap too narrow, by a few tenths of an eV or, in the widest, by over 2 eV, so levels may lie further from one edge or both than is given, and one just inside the true gap may be missed. The edges' error also passes into the formation energies of charged states, and of those with a shallow or localised carrier."]}, "run_times": {"this_property": ["Our DFT code, r²SCAN single point (8 atoms, 72 k-points): 8 s on 4 vCPUs (Intel Xeon Platinum 8223CL).", "Our DFT code, HSE06 single point (8 atoms, 50 k-points): 16 s on 16 vCPUs (Intel Xeon).", "Our DFT code, r²SCAN single point with band energies (8 atoms, 192 k-points, bands at 4 k-points): 11 s on 4 vCPUs (Intel Xeon).", "Our DFT code, r²SCAN DFPT Γ-point phonons, permittivity and Born charges with their ground state (8 atoms, 72 k-points, further k-points of its own for the field's response): 42 s on 4 vCPUs (AMD EPYC).", "pydefect, finite-size charge corrections, 12 runs: 1 to 3 s each on 4 vCPUs (AMD EPYC), summing to 25 s.", "Its runs, timed or not, include those on the perfect crystal, and any on an element, but not those behind its hull of competing phases."]}}